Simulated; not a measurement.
{"formula": "Sn2SCl2", "space_group": "P2_1/m", "property": "spin–orbit splittings at the band edges", "method": {"name": "r²SCAN with spin–orbit coupling", "program": "dft", "known_error": "In our tests on 11 semiconductors with no atom heavier than tellurium, r²SCAN's split-off energies were typically 5% under the measured ones (in Carrier and Wei, arXiv:cond-mat/0403409), while its gaps are usually too narrow, and its spin splittings have had only one test against measurement (Sakano et al., arXiv:1205.3005)."}, "notes": ["The bands, and so the gap, were made self-consistent with spin–orbit coupling, with no atom moved.", "The crystal has an inversion, which with time reversal keeps every level twofold, so no band's spins are split.", "Coordinates of k are in the reciprocal axes of the conventional cell.", "The remaining notes are on the crystal's structure and ground state.", "The gap in r²SCAN+rVV10 is typically 20 to 30% too narrow, by our tests."], "caution": "The crystal's structure or ground state is in some doubt; see the notes after the results.", "values": {"r²SCAN_gap_without_the_coupling_eV": 1.7, "r²SCAN_gap_with_the_coupling_eV": 1.68, "valence_top_at": "Γ", "conduction_bottom_at": "near k = (0, 0.4, 0)", "valence_spin_splitting_meV": 0, "valence_spin_splitting_coefficient_α_eV_Å": 0, "conduction_spin_splitting_meV": 0, "conduction_spin_splitting_coefficient_α_eV_Å": 0}, "structure": {"cell": {"a": 5.203, "b": 3.923, "c": 14.764, "beta": 113.92}, "sites": [["Sn", "2e", 0.2293, 0.25, 0.1127], ["Sn", "2e", 0.2062, 0.25, 0.6448], ["S", "2e", 0.1349, 0.25, 0.9247], ["Cl", "2e", 0.7365, 0.25, 0.4876], ["Cl", "2e", 1.0708, 0.25, 0.3046]], "relaxed_in": "r²SCAN+rVV10", "starting_structure": "a calculated one from the Alexandria database"}, "ground_state": {"method": "r²SCAN+rVV10", "program": "dft", "energy_above_hull_meV_per_atom": 80, "magnetic_order": "none"}, "notes_on_the_results": {"notes": ["Without the coupling, neither edge is a threefold level that lies clear of the other bands, so no split-off energy is given.", "The remaining notes are on the crystal's structure and ground state.", "The crystal's relaxation moved far from the starting structure."]}, "run_times": {"this_property": ["r²SCAN single point, 2 runs (10 atoms): 4 s (40 k-points) and 20 s (140 k-points) on 4 vCPUs.", "r²SCAN single point with band energies (10 atoms, 40 k-points, bands at 97 k-points): 9 s on 16 vCPUs (Intel Xeon).", "r²SCAN single point with band energies (10 atoms, 40 k-points, bands at 30 k-points): 18 s on 4 vCPUs (Intel Xeon).", "r²SCAN+SOC single point with band energies (10 atoms, 40 k-points, with a search for the band edges over many further k-points): 7 s on 16 vCPUs (AMD EPYC).", "Together these used 7.1 vCPU-minutes."]}}